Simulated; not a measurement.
{"formula": "C14H20CoN18S2", "space_group": "P-1", "property": "orbital make-up of the electronic states", "method": {"name": "r²SCAN+rVV10, with Löwdin's projections of the states", "program": "our DFT code", "known_error": "In our tests on 61 crystals, our DFT code and VASP agreed within 0.05 eV on a centre and 1 point on a share nine times in ten, but another choice of orbitals often changes a share by 10 to 60% of itself, and typically moves a centre by 0.1 eV, or by 0.3 for an early metal's d and 0.7 for a metal's p."}, "notes": ["Our DFT code projects the states on free atoms' orbitals, made orthogonal by Löwdin's method, and our own script averages over energy, so counts and shares are approximate.", "A shell's centre is the mean energy of the middle 80% of its filled states, over all its element's atoms, and its marks are the means around their 10% and 90% points. Its count includes its share of the bonds, so a formally empty shell has one too.", "Energies are from the valence-band top, and states are counted down to −12 eV. A shell may have gaps between its marks, so its centre is a mean and needn't be a level. Weight in a distant band can pull a mark far out, and the centre too.", "The shares of the highest filled and the lowest empty state are means over any states that are degenerate with them. Those within 0.3 eV can differ, since a flatter band nearby can outweigh that state.", "The rest of the states lies in shells that aren't named, such as most elements' outer s, or in no orbital, as between the atoms. Most metals' empty p shells aren't projected on, so their neighbours' counts and shares take in part of that weight.", "The remaining notes are on the crystal's structure and ground state.", "Without a U, the gap in r²SCAN+rVV10 of a compound with moments on an open d shell can be several times too narrow.", "r²SCAN+rVV10 can choose the wrong magnetic order, or give one to a crystal that really has none."], "caution": "Some of these results are doubtful; see the notes after them.", "structure": {"cell": {"a": 6.423, "b": 8.897, "c": 10.838, "alpha": 68.64, "beta": 84.03, "gamma": 79.34}, "sites": [["Co", "1a", 0, 0, 0], ["C", "2i", 0.0535, 0.3531, 0.8104], ["C", "2i", 0.0398, 0.3159, 0.3994], ["C", "2i", 0.1329, 0.6419, 0.6991], ["C", "2i", 0.2657, 0.2806, 0.3459], ["C", "2i", 0.3014, 0.122, 0.318], ["C", "2i", 0.3305, 0.8061, 0.2188], ["C", "2i", 0.4016, 0.9007, 0.8487], ["N", "2i", 0.0876, 0.2403, 0.9288], ["N", "2i", 0.1232, 0.4864, 0.8075], ["N", "2i", 0.1543, 1.0178, 0.7107], ["N", "2i", 0.1818, 0.3074, 0.9972], ["N", "2i", 0.205, 0.4552, 0.925], ["N", "2i", 0.1982, 0.9623, 0.8407], ["N", "2i", 0.2506, 0.9028, 0.1221], ["N", "2i", 0.3235, 0.9914, 0.6415], ["N", "2i", 0.4803, 0.9182, 0.7265], ["H", "2i", 0.0193, 0.6592, 0.2699], ["H", "2i", 0.0033, 0.2094, 0.4838], ["H", "2i", 0.0276, 0.4138, 0.4395], ["H", "2i", 0.121, 0.7324, 0.7463], ["H", "2i", 0.2034, 0.1279, 0.2399], ["H", "2i", 0.2891, 0.6325, 0.6493], ["H", "2i", 0.2716, 0.0198, 0.4075], ["H", "2i", 0.3017, 0.3812, 0.2557], ["H", "2i", 0.3752, 0.2696, 0.4206], ["H", "2i", 0.4924, 0.8481, 0.9365], ["S", "2i", 0.4346, 0.6734, 0.3531]], "relaxed_in": "r²SCAN+rVV10", "starting_structure": "a measured one from the Crystallography Open Database"}, "values": {"filled_shells": {"Co 3d": {"electrons_per_atom": 7.2, "centre_eV": -2.01, "lower_mark_eV": -5.4, "upper_mark_eV": -0.1}, "C 2p": {"electrons_per_atom": 2.6, "centre_eV": -5.97, "lower_mark_eV": -9.5, "upper_mark_eV": -3.4}, "N 2p": {"electrons_per_atom": 2.9, "centre_eV": -5.13, "lower_mark_eV": -9.3, "upper_mark_eV": -2.7}, "H 1s": {"electrons_per_atom": 0.7, "centre_eV": -6.49, "lower_mark_eV": -10.2, "upper_mark_eV": -3.7}, "S 3p": {"electrons_per_atom": 4.3, "centre_eV": -2.34, "lower_mark_eV": -6.2, "upper_mark_eV": -0.8}}, "shares_within_0.3_eV_of_the_valence_band_top_percent": {"Co 3d": 78, "S 3p": 11, "N 2p": 7, "C 2p": 3, "the rest": 1}, "shares_within_0.3_eV_of_the_conduction_band_bottom_percent": {"Co 3d": 82, "C 2p": 7, "N 2p": 6, "S 3p": 4, "the rest": 1}, "shares_of_the_highest_filled_state_percent": {"Co 3d": 70, "S 3p": 17, "N 2p": 8, "C 2p": 3, "the rest": 1}, "shares_of_the_lowest_empty_state_percent": {"Co 3d": 82, "N 2p": 7, "C 2p": 6, "S 3p": 4, "the rest": 1}, "other_spins_edge_below_the_valence_band_top_eV": 0.45, "other_spins_edge_above_the_conduction_band_bottom_eV": 1.53, "top_and_bottom_have_opposite_spins": false}, "ground_state": {"method": "r²SCAN+rVV10", "program": "our DFT code", "energy_above_hull_meV_per_atom": 285, "magnetic_order": "ferromagnetic", "kind_of_order_is_decided_in_this_method": false}, "notes_on_the_results": {"notes": ["What a shell has below the lowest energy that is counted, as in the 2s bands of N, O and F, is left out, so its count can be short. That limit may run through a band here, so the marks and centres of H 1s may depend on it.", "The remaining notes are on the crystal's structure and ground state.", "Its volume ends 6% smaller than in the measured structure from which it began. The calculation leaves out thermal and zero-point expansion.", "The magnetic order is undecided, since the lowest states are too close to rank with confidence."]}, "run_times": {"this_property": ["Our DFT code, r²SCAN+rVV10 single point with density of states (55 atoms, 36 k-points, 378-point k-mesh for the density of states, spin-polarised): 13 min on 16 vCPUs (AMD EPYC)."]}}